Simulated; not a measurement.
{"formula": "FeVTe3", "space_group": "P2_1/m", "property": "altermagnetism and spin splitting", "method": {"name": "r²SCAN+rVV10", "program": "dft", "known_error": "Its classing of a given order agreed with a second analysis for all 137 antiferromagnets in our tests, so it is as sure as the calculated order and structure."}, "notes": ["These values belong to the calculated collinear order, which may well not be the real one, and another order would have others.", "In the calculated order, spins are opposed in all of the Fe–V pairs at 2.87 Å and in all of the Fe–Fe pairs at 2.89 Å. The real crystal's pattern can be another.", "The values leave out spin–orbit coupling.", "The remaining notes are on the crystal's structure and ground state.", "r²SCAN+rVV10 can give a metal moments that are too large, or that the real one lacks, and can choose the wrong order."], "caution": "The crystal's structure or ground state is in some doubt; see the notes after the results.", "values": {"is_altermagnet": false, "largest_spin_moment_within_a_sphere_μB": 3.04}, "structure": {"cell": {"a": 7.577, "b": 3.665, "c": 10.284, "beta": 115.09}, "sites": [["Fe", "2e", 0.0417, 0.25, 0.4079], ["V", "2e", 0.9601, 0.25, 0.8078], ["Te", "2e", 0.2268, 0.25, 0.6851], ["Te", "2e", 0.3185, 0.25, 0.3357], ["Te", "2e", 0.7922, 0.25, -0.0001]], "relaxed_in": "r²SCAN+rVV10", "starting_structure": "a calculated one from the Alexandria database"}, "ground_state": {"method": "r²SCAN+rVV10", "program": "dft", "energy_above_hull_meV_per_atom": 65, "magnetic_order": "antiferromagnetic"}, "notes_on_the_results": {"notes": ["It isn't an altermagnet, since a translation takes one spin's atoms to the other's, which makes the two spins' bands the same at every k-point. None of the orders that were searched is one.", "The remaining notes are on the crystal's structure and ground state.", "The ground state's bands, in r²SCAN+rVV10, touch or overlap only slightly, and that functional can close a real gap."]}}